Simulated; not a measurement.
{"film": "amorphous Sn–Zn oxide (Sn:Zn = 1:2)", "defect": "one added H", "series": "Added H atoms in amorphous Sn–Zn oxide (Sn:Zn = 1:2), from site to site", "method": "Plane-wave PAW DFT in our DFT code, at the one k-point (¼, ¼, ¼) and at the film's own fixed lattice. r²SCAN found the structures, with the middle of a smooth cutoff at 330 eV in the searches and then at 540 eV. HSE06, DD-PBE0 and HISS are single points at those structures, at 510 eV. DD-PBE0 has 1/ε∞ = 0.269 of exact exchange, by the film's calculated ε∞, and HISS is a double range-separated hybrid. An even number of electrons was relaxed without spin, and then tested for a lower magnetic state in r²SCAN, but in the hybrids only at saddles with a narrow gap. \"HSE06, relaxed\" is no single point, but has each structure converged again in HSE06. At each charge DFT relaxed starting structures about the site, and for a full shell that stayed there a learned potential proposed more. The lowest form at the site was taken, which needn't be the lowest in the cell. Where hops were searched, it then settled, step by step, into any lower minimum that it reaches with its electrons kept, either over less than 0.2 eV or, if that minimum is no hop away, by a way no higher than its lowest hop. Values are for the settled form unless they say otherwise. H was searched throughout one sphere, of radius 3.5 Å about an O, so its forms lie at different places. At +1 it's a hydroxyl. At −1 it was searched as H⁻ on metal, and separately as a hydroxyl beside two electrons that metals trap within 4.2 Å of the H, and a level takes the lower of those in each method unless it says otherwise. That second search mostly began by drawing two metals together as the O between them made way, or by making room for a lone pair on any Sn, Sb or Ge. It had no learned potential, hops or settling, so how fast its form arises is unknown, and charge 0 wasn't started from it. A formation energy has the Fermi level at the conduction edge, counts O from ½O₂ and H from ½H₂ at rest, and has Kumagai and Oba's correction for a charge's images. A level (q/q′) is the Fermi level at which those charges tie. Levels are counted from the same method's conduction edge in the perfect cell, with its atoms at rest, so a negative one is in the gap and a positive one in the band. That edge is at Γ, from a 2×2×2 mesh. Electrons that spread over more than a quarter of the atoms are the band's, and give no value. Atoms' shares and charges, lengths and harmonic wavenumbers are r²SCAN's. A free energy adds the ideal gas and three modes for each atom that comes or goes, and no other change in the film's vibrations or edges. To see whether the glass itself had relaxed, each full shell's form was undone, with any missing O put back in the best of up to 25 holes. A form one hop away wasn't, and may include such a gain. It's the end of one of the lowest few hops, and others may end lower. A metal counts as bonded to O and to H within 2.6 and 2.35 Å for Sn and 2.5 and 2.25 Å for Zn. A bond to O is broken or made if it passes that by 0.15 Å on both sides. Coordinates are in Å from the O, the vacant site, the H or the middle of two H.", "film's_making": "The film is modelled by 6 cubic and periodic cells of 154 atoms, with no surface and no hydrogen of their own. They're fully oxidised (Sn at +4, Zn at +2), so no cation dopes them, and they have no carriers. A learned potential cooled each from a melt, at 30 K/ps from 1,900 to 700 K, at no pressure. Its cations began mixed at random, and cells so small can't show whether they would separate. 1 more of this film's cells was dropped for beginning to crystallise. r²SCAN relaxed the cells to zero pressure, though a cube keeps a shear stress, mostly of 1 to 2 GPa, and aged them: it put a vacancy (neutral, and +2) or a proton at each O, or a hydride beside each metal atom, relaxed, undid that and relaxed again, and kept forms that were over 0.04 eV lower with no O–O or metal–metal bond. A wider search can still find lower ones. A sputtered or ALD film isn't made so, and its structure may differ.", "known_errors": "A random sample of defects was repeated, across some tens of amorphous oxides of In or Sn with various other cations. At the same structures, 34 r²SCAN levels differed in VASP by 0.03 eV, and 70 formation energies by 0.05 (root mean squares; 2 and 4% of the gap). From each method's conduction edge, 136 levels lay on average 0.53 eV higher in r²SCAN than in the RPA with G₀W₀'s edge, and 0.38 higher in HSE06 (20 and 14% of G₀W₀'s gap). DD-PBE0's and HISS's differed from the RPA's by 2 and 4% of it (root mean squares), though their gaps are 19 and 23% wider. None of those was a one-electron level, or that of a hydroxyl's own search. At 16 sites in ten oxides with other cations than In, Ga and Zn, about 50% more starts were added to r²SCAN's search for a hydroxyl at −1. Fourteen kept their energy within 0.05 eV. One came out 0.09 eV higher, and one 0.74 lower, which lowers its level by about a third of r²SCAN's gap. The following tests are of the same methods in amorphous In–Ga–Zn oxides. At 34 sites r²SCAN's search was repeated with twice the effort and another seed. Of their 60 forms, 49 kept their energy within 0.05 eV. Seven came out lower, by up to 0.4 eV (about 30% of r²SCAN's gap), and four higher, by up to 0.75. Forms in five compositions were relaxed again in cells eight times as large, in r²SCAN at the lower cutoff and with no new search. Some bare vacancies then gave their electrons to the band, and fell by 0.4 to 1.5 eV (30% of r²SCAN's gap or more), so the small cell can hold forms that a film wouldn't. They were all three neutral ones whose filled level lay within 0.3 eV of the conduction edge, three of 13 from there to 0.7, and seven of nine at +1 within 0.6, but none of 13 deeper forms. With electrons kept at the defect, 39 levels moved by 0.05 eV (root mean square; 4% of that gap), and 81 formation energies by 0.06, but 20 others, in which more than five atoms move over 0.5 Å, by 0.18 (15%). Those tests were made before the hydroxyl was searched at −1. With about twice the starts its energy stayed within 0.05 eV at 17 of 24 sites, fell at six, by up to 0.3 eV (about 25% of r²SCAN's gap), and rose at one, by 0.4. A site then also starts from the whole cell's other minima, which lowered about one in eight, by a median of 0.3 eV and up to 1.2. Others may be missed by as much. In cells eight times as large, 20 forms with two electrons trapped beside one H were relaxed again too. Five of the nine whose filled level lay over r²SCAN's conduction edge or within 0.3 eV of it gave them to the band, but none of 11 deeper ones. With their electrons kept, their levels moved by 0.05 eV (root mean square; 3% of r²SCAN's gap). With the hydroxyl, 13 r²SCAN levels differed in VASP by 0.02 eV (2% of the gap), and 11 lay on average 0.57 eV over the RPA's, HSE06's 0.36 over, DD-PBE0's 0.04 under and HISS's 0.06 over (19, 12, 1 and 2% of G₀W₀'s gap). The correction for images puts its whole charge at the H, which by a model of two point charges lowers its level by about 0.02 eV.", "lab_check": "Nothing that this method gives for defects in this film has been checked against measurements. Against six measured amorphous oxides with Sn or Mg, HSE06's gaps were on average 31% too narrow, and HISS's and DD-PBE0's 12 and 15% off (root mean squares). What follows is of the same method in oxides of In, Ga and Zn alone. We found no measured thermodynamic level or formation energy of this defect in an amorphous film, so those and their trends with composition are unchecked. r²SCAN and HSE06 make H a shallow donor in crystalline ZnO, In₂O₃ and β-Ga₂O₃, as H or muonium is observed to be, while DD-PBE0 and HISS put its (+1/−1) level 0.3 eV under β-Ga₂O₃'s conduction edge. In dense amorphous InGaZnO₄ each method makes the lowest H⁺ stabler than the lowest H⁻ up to the conduction edge, in all eight cells, and in HSE06 no neutral atom was stable at any of 58 sites, as measured carriers and muons imply. A hydroxyl beside two trapped electrons, which was searched after that check, is stabler than the cell's lowest H⁺ at the edge in one of them in DD-PBE0 and HISS, and in none in r²SCAN or HSE06. With no bar set, H⁻'s filled level there (at the 50 or so sites where it stood out from the valence band) was on average 27% shallower in HSE06 than a measured state that grows with H but may be OH's, and 3 to 6% deeper in HISS and DD-PBE0. Five of hydrogen's harmonic wavenumbers in crystalline ZnO and In₂O₃ were 5.3% from measured ones in r²SCAN (root mean square, with the stretches' anharmonicity taken out), which just misses our bar of 5%. HSE06's gap of amorphous InGaZnO₄ is 21% under measured ones, and DD-PBE0's and HISS's are 8 to 9% over.", "cell": {"atoms": "Sn22 Zn44 O88", "side_Å": 12.39, "film's_density_g/cm³": 5.98}, "site": "cell 2, site 151, an O that was chosen at random, apart from its cell's others", "cell's_gap_eV": {"r²SCAN": 1.32, "HSE06": 2.46, "DD-PBE0": 3.35, "HISS": 3.39, "HSE06, relaxed": 2.54}, "calculated_static_permittivity_in_the_correction": 14.5, "charges": [{"charge": "+1", "starting_structures": "57, of which 15 went to another place or bonding", "hydrogen_is": "a hydroxyl", "hydrogen": [{"nearest_O_Å": 0.996, "next_O_Å": 1.62, "between_those_O_Å": 2.59, "nearest_O's_metals": "Sn at 2.17 Å (6 O), Sn at 2.19 Å (6 O), Zn at 2.32 Å (5 O)", "Bader_charge_e": 0.63}], "from_the_chosen_site_Å": 3.58, "film's_change": {"furthest_move": "Zn by 1.25 Å", "move_over_0.5_Å": "5 Zn and 3 O", "bonds_broken": "5 Zn–O", "bonds_made": "6 Zn–O"}, "atoms_within_3.5_Å_xyz": "H 0.00 0.00 0.00; O 0.40 0.49 0.77; O -0.19 -0.67 -1.47; O 0.15 -2.10 0.80; Zn 1.30 -1.96 -1.00; Zn 0.26 1.01 -2.37; Sn 1.56 -0.98 1.90; Zn -1.90 -1.74 0.68; Sn 2.25 1.50 0.25; Zn -0.89 2.36 1.22; O 2.72 -1.05 0.10; O 2.09 1.46 -1.78; O 0.93 3.00 0.59; O -2.29 2.41 -0.28; Sn -1.68 -1.31 -2.67; O 2.65 0.80 2.09", "H's_wavenumbers_cm⁻¹": [3067, 1101, 1063], "formation_energy_eV": {"r²SCAN": -1.26, "HSE06": -1.07, "DD-PBE0": -0.71, "HISS": -0.75, "HSE06, relaxed": -1.02}, "of_which_the_images'_correction_in_r²SCAN_eV": 0.07}, {"charge": "0", "searched_without": "any start from the hydroxyl beside trapped electrons, which with one electron may be a form too, and the lowest", "starting_structures": "2, of which 2 gave electrons to the conduction band", "no_form": "r²SCAN found none here, and the hybrids weren't tried."}, {"charge": "−1", "searched_as": "H⁻ on metal", "starting_structures": "45, of which 4 went to another place or bonding and 13 gave electrons to the conduction band", "hydrogen_is": "H on metal", "hydrogen": [{"nearest_O_Å": 2.551, "its_metals": "Zn at 1.66 Å (3 O), Zn at 1.87 Å (5 O)", "Bader_charge_e": -0.47}], "from_the_chosen_site_Å": 3.06, "film's_change": {"furthest_move": "Zn by 0.78 Å", "move_over_0.5_Å": "1 Zn", "bonds_broken": "1 Zn–O", "bonds_made": "2 Sn–O"}, "atoms_within_3.5_Å_xyz": "H 0.00 0.00 0.00; Zn 0.74 -0.86 1.21; Zn -0.86 -0.01 -1.66; Zn -1.83 -0.58 1.29; O -2.41 -0.63 -0.55; O 0.60 2.25 1.26; O -1.02 2.27 -0.95; O 0.53 -2.66 0.41; O 0.78 0.92 -2.50; Sn 0.94 2.50 -0.81; Zn -1.29 2.15 1.37; O -0.58 -0.74 2.74; O 0.18 -1.66 -2.40; O 2.42 -0.09 1.75; O 2.53 -1.33 -1.20; Zn 3.20 0.09 -0.05; O 2.81 1.97 -0.51; O -2.99 1.06 1.48", "H's_wavenumbers_cm⁻¹": [1534, 810, 584], "highest_filled_Kohn–Sham_level_with_over_8%_on_H,_where_near_or_over_the_valence_edge_eV": {"r²SCAN": -0.75, "HSE06": -1.7, "DD-PBE0": -2.56, "HISS": -2.49, "HSE06, relaxed": -1.63}, "formation_energy_eV": {"r²SCAN": 1.4, "HSE06": 1.32, "DD-PBE0": 0.94, "HISS": 1.01, "HSE06, relaxed": 1.27}, "of_which_the_images'_correction_in_r²SCAN_eV": 0.08, "a_lower_form_one_hop_away": {"hop": "H moves among the metals", "barrier_in_r²SCAN_eV": 0.61, "formation_energy_eV": {"r²SCAN": 1.05, "HSE06": 0.89, "DD-PBE0": 0.5, "HISS": 0.51, "HSE06, relaxed": 0.85}}, "to_add_for_a_free_energy_eV": {"for its H, against 0.05 bar of H₂": {"100 °C": 0.3, "250 °C": 0.41}}}, {"charge": "−1", "searched_as": "a hydroxyl beside two trapped electrons", "starting_structures": "124, of which 13 went to another place or bonding, 61 gave electrons to the conduction band and 2 trapped their charge elsewhere in the film", "hydrogen_is": "a hydroxyl", "hydrogen": [{"nearest_O_Å": 1.019, "next_O_Å": 1.46, "between_those_O_Å": 2.45, "nearest_O's_metals": "Zn at 1.97 Å (4 O), Zn at 1.98 Å (4 O), Sn at 2.38 Å (4 O)", "Bader_charge_e": 0.63}], "trapped_electrons": {"of_the_highest_filled_level": "Sn with 4 O has 21% (and gains 0.81 e), Zn with 3 O has 11% (and gains 0.19 e)", "closest_of_those_metals": "Sn–Zn at 2.69 Å, against 3.11 in the perfect film"}, "from_the_chosen_site_Å": 3.14, "film's_change": {"furthest_move": "O by 1.49 Å", "move_over_0.5_Å": "1 O", "bonds_broken": "2 Zn–O"}, "atoms_within_3.5_Å_xyz": "H 0.00 0.00 0.00; O 0.97 -0.31 -0.10; O -1.36 0.42 -0.33; Zn 0.65 -0.56 -2.04; Zn 1.29 -1.41 1.50; Zn 1.21 1.53 1.67; Sn -1.11 2.25 -1.04; O 0.47 -0.12 2.70; O 0.31 2.75 0.38; O 0.15 1.41 -2.41; Sn -2.85 -0.85 -0.21; O -2.13 -1.62 1.53; O 0.04 -2.37 -2.04; Zn -1.46 -0.23 2.78; Sn 3.28 -0.06 -0.55; O 0.73 -3.13 0.97; O 3.00 0.91 1.20; O -1.92 1.62 2.28", "H's_wavenumbers_cm⁻¹": [2638, 1190, 1002], "trapped_electrons'_Kohn–Sham_level_eV": {"r²SCAN": -0.41, "HSE06": -1.12, "DD-PBE0": -1.93, "HISS": -1.7, "HSE06, relaxed": -1.16}, "formation_energy_eV": {"r²SCAN": 0.87, "HSE06": 0.58, "DD-PBE0": 0.19, "HISS": 0.15, "HSE06, relaxed": 0.55}, "of_which_the_images'_correction_in_r²SCAN_eV": 0.08, "to_add_for_a_free_energy_eV": {"for its H, against 0.05 bar of H₂": {"100 °C": 0.42}}, "relaxed_at_+1,_in_r²SCAN_at_the_lower_cutoff": {"over_the_form_given_at_+1_eV": 0.86, "film's_furthest_atom_from_its_first_place_Å": 0.98}}], "level_(+1/−1)_from_the_conduction_edge_eV": {"r²SCAN": 1.07, "HSE06": 0.82, "DD-PBE0": 0.45, "HISS": 0.45, "HSE06, relaxed": 0.78}, "that_level_with_each_form_at_−1_eV": {"searched as H⁻ on metal": {"r²SCAN": 1.33, "HSE06": 1.19, "DD-PBE0": 0.82, "HISS": 0.88, "HSE06, relaxed": 1.15}, "searched as a hydroxyl beside two trapped electrons": {"r²SCAN": 1.07, "HSE06": 0.82, "DD-PBE0": 0.45, "HISS": 0.45, "HSE06, relaxed": 0.78}}, "that_level_with_the_lower_forms_one_hop_away_eV": {"r²SCAN": 1.07, "HSE06": 0.82, "DD-PBE0": 0.45, "HISS": 0.45, "HSE06, relaxed": 0.78}, "stable_charge_at_the_conduction_edge,_before_any_hop": {"r²SCAN": "+1", "HSE06": "+1", "DD-PBE0": "+1", "HISS": "+1", "HSE06, relaxed": "+1"}, "those_methods_agree_on_it": true, "notes": ["At charge +1, it settled outside the places or the bonding that were searched, and the values are for where it went.", "At charge +1, it settled further once its search was pooled with another in this cell.", "At charge +1, the film doesn't go back once the defect is undone, but in r²SCAN stays 0.06 eV over where it began."], "note_on_the_runs": "A run of rough relaxations has up to four, with the time of all and the steps of the longest.", "run_times": ["rough r²SCAN relaxations of a search, in our DFT code, 68 runs (154 to 155 atoms): 63 to 1,974 s each on 4 vCPUs (AMD EPYC, AMD EPYC 9755, Intel Xeon).", "relaxations with a learned potential, and not DFT, 2 runs (155 atoms): 5 to 8 s each on one shared H100.", "r²SCAN relaxation and single point, in our DFT code, 5 runs (154 to 155 atoms): 171 to 281 s each on 8 vCPUs (AMD EPYC, AMD EPYC 9755, Intel Xeon).", "single points in HSE06, DD-PBE0, HISS, with the search for lower states, in our DFT code, 4 runs (154 to 155 atoms): 40 to 50 s each on one H100.", "HSE06 relaxation and single point, in our DFT code, 4 runs (154 to 155 atoms): 20 to 28 s each on one H100.", "r²SCAN force constants by finite differences, in our DFT code, 3 runs (155 atoms): 234 to 440 s each on 8 vCPUs (AMD EPYC 9755, Intel Xeon).", "the molecule H₂ in each method, in our DFT code (2 atoms): 237 s on 8 vCPUs (Intel Xeon).", "single points in r²SCAN, HSE06, DD-PBE0, HISS, with the search for lower states, in our DFT code (154 atoms): 101 s on one H100.", "single points in HSE06, with the search for lower states, in our DFT code (154 atoms): 34 s on one H100."]}